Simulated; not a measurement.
{"formula": "KInCl4", "space_group": "Pnna", "property": "relaxed structure and formation energy", "method": {"name": "r²SCAN+rVV10", "program": "dft"}, "notes": ["A learned potential took the relaxation's first steps, and DFT finished it. No distortion of lower symmetry was looked for, except any that an order of spins or orbitals brings, so the crystal may be unstable against one.", "The hull is built from a list of measured and predicted phases of these elements, in the same method. Most of those were relaxed by a learned potential and then loosely by DFT, which in a few left the potential's cell as it was.", "A label such as Cl1 counts that element's sites, in the structure's order.", "The formation energy is relative to bcc K, fcc In and Cl₂ molecules.", "The gap of a halide in r²SCAN+rVV10 is typically 25 to 35% too narrow, by our tests."], "structure": {"cell": {"a": 7.542, "b": 9.7, "c": 9.697}, "sites": [["K", "4d", 0.1822, 0.25, 0.25], ["In", "4c", 0.25, 0, 0.686], ["Cl", "8e", 0.0067, 0.5449, 0.3201], ["Cl", "8e", 0.156, 0.691, 0.9499]], "relaxed_in": "r²SCAN+rVV10", "before_relaxation": {"source": "a guess, made by putting other elements into another crystal's structure, and relaxing or resizing it with learned potentials", "space_group": "Pnna", "cell": {"a": 7.516, "b": 9.957, "c": 9.949}, "sites": [["K", "4d", 0.1828, 0.25, 0.25], ["In", "4c", 0.25, 0, 0.6785], ["Cl", "8e", 0.0026, 0.5434, 0.3158], ["Cl", "8e", 0.1538, 0.6861, 0.9535]]}}, "values": {"formation_energy_eV_per_atom": -1.739, "energy_above_hull_meV_per_atom": 31, "cohesive_energy_eV_per_atom": 3.21, "band_gap_eV": 4.25, "gap_is_direct": true, "least_direct_gap_eV": 4.25, "density_g_per_cm3": 2.77, "volume_Å3_per_atom": 29.56, "magnetic_order": "none", "dimensions_of_bonding": 3, "is_polar": false, "nearest_neighbours_Å": {"In–Cl": 2.37, "K–Cl": 3.15}, "neighbours": {"K": "8 Cl at 3.15 to 3.25 Å [KCl₈ triangular dodecahedron]", "In": "4 Cl (2 at 2.37 and 2 at 2.38 Å) [InCl₄ tetrahedron, angles 102 to 114°]", "Cl1": "1 In at 2.37 Å and 2 K at 3.15 and 3.22 Å", "Cl2": "1 In at 2.38 Å and 2 K at 3.21 and 3.25 Å"}, "lowest_mixture_of_other_formulas": [{"formula": "K3InCl6", "space_group": "P2_1/c", "share_of_atoms": 0.556, "formation_energy_eV_per_atom": -2.017, "structure_is_from": "the Materials Project"}, {"formula": "InCl3", "space_group": "C2/m", "share_of_atoms": 0.444, "formation_energy_eV_per_atom": -1.461, "structure_is_by_analogy": true}], "energy_above_that_mixture_meV_per_atom": 31}, "notes_on_the_results": {"notes": ["Another structure of this formula, one built by analogy with a form of KTlCl₄, in space group I4_1/a, lies 11 meV per atom below the crystal. That structure has a formation energy of −1.750 eV per atom and 29.4 Å³ per atom, and is listed with 12 atoms in its primitive cell. On its own mesh of k-points, that structure's gap is 4.1 eV in r²SCAN+rVV10.", "The relaxed crystal is itself among the listed phases, one built by analogy with a form of KInBr₄.", "No moments survive from a start with parallel spins.", "The band gap is direct, at Γ."], "on_the_method": {"known_error": "On compounds with a large volume per atom in our tests, it missed measured formation enthalpies by 0.06 eV per atom and volumes by 1.7% on average. Its competing phases and elements may have used any of our builds. Put on one zero, their energies agreed within 0.13 meV per atom in nine of ten, but about one magnetic run in fifty ended in another state."}}, "run_times": {"relaxation_and_ground_state": ["The learned potential PET-MAD, first guess at the structure, which DFT may not use (24 atoms): 10 s on 4 vCPUs (Intel Xeon).", "r²SCAN+rVV10 single point, 2 runs (24 atoms): 8 s (54 k-points) and 22 s (3×3×3 k-mesh, spin-polarised) on 16 vCPUs.", "r²SCAN+rVV10 relaxation (24 atoms, 3×3×3 k-mesh, 5 steps): 14 s on 16 vCPUs (Intel Xeon).", "r²SCAN+rVV10 single point with band energies, 2 runs (24 atoms, 3×3×3 k-mesh): 12 s (bands at 4 k-points) and 24 s (bands at 47 k-points) on 16 vCPUs (Intel Xeon).", "Together these used 22 vCPU-minutes."]}}